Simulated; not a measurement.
{"formula": "Ca2Pt4SnGe3", "space_group": "P-4m2", "property": "plasma frequency and Fermi velocity", "method": {"name": "r²SCAN", "program": "The DFT code and BoltzTraP2 26.3.1", "known_error": "In our tests on 28 metals, its plasma frequencies missed the measured ones by 13% in the median and were mostly too high, most of all in the magnets Fe and FeSn, at 1.7 and 2.6 times the measured."}, "notes": ["BoltzTraP2 interpolated the bands from 680 irreducible k-points. The sums over the Fermi surface are at 300 K, without spin–orbit coupling. The plasma frequency is Drude's, unscreened. All electrons are taken to have one mean free path λ, which isn't calculated. Correlations that make electrons heavier are left out."], "structure": {"cell": {"a": 4.308, "c": 10.531}, "sites": [["Ca", "2g", 0, 0.5, 0.2413], ["Pt", "1a", 0, 0, 0], ["Pt", "1b", 0.5, 0.5, 0], ["Pt", "2g", 0, 0.5, 0.6432], ["Sn", "1c", 0.5, 0.5, 0.5], ["Ge", "1d", 0, 0, 0.5], ["Ge", "2g", 0, 0.5, 0.8743]], "relaxed_in": "r²SCAN", "starting_structure": "a calculated one from the Alexandria database"}, "values": {"plasma_frequency_eV": 4.87, "rms_fermi_velocity_1e5_m_per_s": 6.53, "resistivity_times_mean_free_path_1e-16_ohm_m2": 13.8, "lowest_plasma_frequency_eV": 2.85, "highest_plasma_frequency_eV": 5.61, "resistivity_times_mean_free_path_along_best_axis_1e-16_ohm_m2": 10.3, "resistivity_times_mean_free_path_along_worst_axis_1e-16_ohm_m2": 45.2}, "ground_state": {"method": "r²SCAN", "program": "dft", "energy_above_hull_meV_per_atom": 35, "magnetic_order": "none"}, "notes_on_the_results": {"notes": ["The plasma frequency is 5.61 eV in the ab plane and 2.85 along c, with a root mean square of 4.87. On their own k-mesh, these sums have 0.42 states per eV and atom at the Fermi level.", "The resistivity times λ is 10.3 × 10⁻¹⁶ Ω m² in the ab plane and 45.2 along c, with a harmonic mean of 13.8."]}, "run_times": {"this_property": ["r²SCAN single point with band energies (10 atoms, 256 k-points, bands at 50 k-points): 39 s on 4 vCPUs (AMD EPYC).", "r²SCAN single point with band energies, 6 runs (10 atoms, 256 k-points): from 18 s (bands at 115 k-points) to 37 s (bands at 320 k-points) on 16 vCPUs (AMD EPYC), summing to 3.0 min.", "BoltzTraP2, band interpolation and Boltzmann transport, 4 runs (10 atoms, 7 bands): from 6 s (115 irreducible k-points) to 8 s (252 irreducible k-points) on 4 vCPUs (AMD EPYC), summing to 28 s.", "Together these used 52 vCPU-minutes."]}}